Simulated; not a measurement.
{"reaction": "RuCpI(CO)2 → RuCp(CO)2 + I", "what": "Loss of I from dicarbonyl(cyclopentadienyl)iodoruthenium as a radical, in the gas", "ligands": {"Cp": "cyclopentadienyl", "CO": "carbonyl"}, "about": "Each species is calculated as one uncharged molecule in vacuum, in its lowest form found, whatever its form in a real solid, liquid or vapour. Molecules are chosen to fill series, and some have never been made.", "series": ["Loss of X from RuCp(CO)2X as a radical, in the gas"], "method": {"program": "The DFT code, in Gaussian basis sets, with all electrons and scalar relativity (X2C).", "structures": "Shapes, conformers and spins were searched with the learned potential OrbMol-v2. The lowest few of each spin were then relaxed in PBE0-D3(BJ), which also gave the harmonic vibrations. That used x2c-TZVPPall on C and H, and the energies' basis on other atoms.", "energies": "Single points on those structures, each with a search for lower electronic states, in x2c-TZVPPall (quadruple zeta from K on) with added diffuse functions, and with no counterpoise correction. Open shells are unrestricted, and so is a singlet where that lowers it. Each species has the spin that is lowest in ωB97M-V, which is the main method. ωB97M(2) is a double hybrid. Its second-order term can fail badly for a partly filled d shell, above all in the first row.", "CCSD(T)": "On restricted Hartree–Fock orbitals, in x2c-TZVPPall, plus MP2's change on going to x2c-QZVPPall with added diffuse functions. Hf to Hg instead have cc-pwCVTZ-PP and cc-pwCVQZ-PP, with core potentials. The valence is correlated, with any shells just under it, and the rest is frozen. It isn't extrapolated to a complete basis.", "thermal_terms": "An ideal gas at 1 bar, of rigid rotors with PBE0-D3(BJ)'s unscaled harmonic vibrations. The entropy of modes under about 100 cm⁻¹ is damped by Grimme's formula. Only one conformer counts, so entropies and free energies of floppy molecules are rough. All the methods share these terms, and the spin–orbit shift.", "charges_and_bond_orders": "Intrinsic charges and spin populations come from the DFT code's own form of intrinsic atomic orbitals, and bond orders are Wiberg–Mayer indices in similar orbitals.", "spin_orbit_coupling": "Its shift is that of self-consistent two-component PBE0, in a triple-zeta basis with spin–orbit core potentials on heavy atoms. A light degenerate radical has its first-order lowering instead, and a free F, Cl or Br atom has its hydride's shift plus that lowering (an atom's from the DFT code's built-in PBE atom)."}, "check_against_measurements": "This reaction counts as unchecked, as the check had too few cases like it. On 30 measured transition metals' bond enthalpies (nearly all to F, Cl or methyl, and none of them to Zr or Hf), ωB97M-V is off by a mean of 18 kJ/mol (4.8%), and passes the marks that were set beforehand.", "check_of_the_search": "Of 139 random reactions that were searched again, with 2.5 times the effort and other random starts, 0 of 263 species and 2 of 32 saddles came out over 4 kJ/mol lower. The largest fall in a barrier was 41 kJ/mol (13%). The reaction enthalpies moved by a mean of 0.1 kJ/mol (0.04%). That leaves out 1 whose repeat hadn't ended.", "products_less_reactants": {"enthalpy_at_298_K_kJ_per_mol": {"ωB97M-V": 231.3, "PBE0-D3(BJ)": 237.8, "r²SCAN-D4": 232.3, "ωB97M(2)": 258.1, "CCSD(T)": 247.6}, "agreement": "The 5 values agree on its sign. They span 27 kJ/mol, or 12% of ωB97M-V's.", "its_parts_kJ_per_mol": {"ωB97M-V electronic energy": 265.9, "spin–orbit shift": -31.1, "PBE0-D3(BJ) zero-point energy": -4.8, "heating to 298 K": 1.2}, "PBE0-D3(BJ)_entropy_at_298_K_J_per_mol_K": 139, "ωB97M-V_Gibbs_energy_at_1_bar_kJ_per_mol": {"298 K": 190, "500 K": 161, "700 K": 131}, "D3(BJ)_dispersion's_part_of_PBE0's_value_kJ_per_mol": 16.0}, "the_broken_bond_in_PBE0-D3(BJ)": {"ligand": "I", "distances_Å": {"Ru–I": 2.69}, "bond_order": 0.58, "relaxed_force_constant_N_per_m": 143, "ligand's_intrinsic_charge_e": -0.36, "ligand's_Bader_charge_e": -0.39, "electronic_energy_to_part_the_unrelaxed_fragments_kJ_per_mol": 278, "their_relaxation_afterwards_kJ_per_mol": {"the rest": -6, "the ligand": 0}}, "ceilings_on_the_rate": {"method": "A rough ceiling, as no path was searched: the equilibrium constant, times the rate at which the two products would rejoin if every collision of hard spheres 5 Å across did so, and at most kT/h. A barrier to rejoining, a change of spin or the need to line up makes the real rate lower, perhaps by powers of ten. It's the forward rate alone, in the high-pressure limit, so a small molecule at a reactor's pressure can be far slower, and a surface far faster. The rates aren't checked against measurements, and an error of 10 kJ/mol changes one 8-fold at 300 °C. The methods share their entropies, whose error can be tenfold too, and isn't in the spread.", "200 °C": {"log10_of_the_rate_per_s": {"ωB97M-V": -8.5, "PBE0-D3(BJ)": -9.3, "r²SCAN-D4": -8.7, "ωB97M(2)": -11.5, "CCSD(T)": -10.3}, "spread_across_methods_in_powers_of_ten": 3.0, "in_ωB97M-V": {"set_by": "the products' parting", "ΔH_kJ_per_mol": 231, "log10_of_the_prefactor_of_exp(−ΔH/RT)_per_s": 17.0}}, "300 °C": {"log10_of_the_rate_per_s": {"ωB97M-V": -4.1, "PBE0-D3(BJ)": -4.7, "r²SCAN-D4": -4.2, "ωB97M(2)": -6.5, "CCSD(T)": -5.6}, "spread_across_methods_in_powers_of_ten": 2.4, "in_ωB97M-V": {"set_by": "the products' parting", "ΔH_kJ_per_mol": 231, "log10_of_the_prefactor_of_exp(−ΔH/RT)_per_s": 17.0}}, "400 °C": {"log10_of_the_rate_per_s": {"ωB97M-V": -0.9, "PBE0-D3(BJ)": -1.5, "r²SCAN-D4": -1.0, "ωB97M(2)": -3.0, "CCSD(T)": -2.2}, "spread_across_methods_in_powers_of_ten": 2.1, "in_ωB97M-V": {"set_by": "the products' parting", "ΔH_kJ_per_mol": 231, "log10_of_the_prefactor_of_exp(−ΔH/RT)_per_s": 16.9}}}, "species": [{"species": "RuCpI(CO)2", "name": "dicarbonyl(cyclopentadienyl)iodoruthenium", "formula": "C7H5IO2Ru", "spin": "singlet", "spins_tried": ["singlet", "triplet", "quintet"], "starts_relaxed": {"by the learned potential": 38, "by DFT, until clearly higher": 6}, "in_PBE0-D3(BJ)": {"bonds_to_the_centre": [{"ligand": "Cp", "count": 1, "binds": "by 5 of its 5 possible donor atoms", "distances_Å": {"Ru–C": [2.211, 2.211, 2.248, 2.248, 2.261]}, "sum_of_those_bonds'_orders": 1.31, "ligand's_intrinsic_charge_e": -0.17}, {"ligand": "I", "count": 1, "distances_Å": {"Ru–I": 2.69}, "bond_order": 0.58, "relaxed_force_constant_N_per_m": 143, "ligand's_intrinsic_charge_e": -0.36}, {"ligand": "CO", "count": 2, "distances_Å": {"Ru–C": 1.871}, "bond_order": 1.02, "relaxed_force_constant_N_per_m": 312, "ligand's_intrinsic_charge_e": -0.03}], "angles_degrees": {"C–Ru–C": [90], "C–Ru–Cp": [128], "C–Ru–I": [88], "Cp–Ru–I": [121]}, "centre's_charge_e": {"intrinsic": 0.59, "Bader": 0.74}, "dipole_moment_D": 5.81, "highest_filled_level_eV": -6.22, "orbital_gap_eV": 4.38, "zero_point_energy_kJ_per_mol": 271.3, "entropy_at_298_K_J_per_mol_K": 447, "strongest_harmonic_infrared_bands_[cm⁻¹,km/mol]": [[542, 39], [577, 74], [836, 57], [2105, 812], [2148, 692]], "atoms_Å": "Ru 0.000 0.000 0.000; C -2.139 -0.411 -0.378; C -1.578 -1.517 0.310; C -1.160 -1.069 1.601; C -1.467 0.310 1.693; C -2.071 0.728 0.482; H -2.558 -0.433 -1.372; H -1.498 -2.523 -0.070; H -0.700 -1.669 2.369; H -1.224 0.951 2.525; H -2.420 1.722 0.257; I 1.726 1.650 1.238; C 0.379 0.896 -1.598; O 0.563 1.437 -2.583; C 1.429 -1.168 -0.308; O 2.268 -1.916 -0.487"}}, {"species": "RuCp(CO)2", "name": "dicarbonyl(cyclopentadienyl)ruthenium", "formula": "C7H5O2Ru", "spin": "doublet", "⟨S²⟩_in_ωB97M-V": 0.754, "spins_tried": ["doublet", "quartet"], "starts_relaxed": {"by the learned potential": 30, "by DFT, until clearly higher": 2}, "in_PBE0-D3(BJ)": {"bonds_to_the_centre": [{"ligand": "Cp", "count": 1, "binds": "by 5 of its 5 possible donor atoms", "distances_Å": {"Ru–C": [2.25, 2.25, 2.255, 2.255, 2.285]}, "sum_of_those_bonds'_orders": 1.26, "ligand's_intrinsic_charge_e": -0.31}, {"ligand": "CO", "count": 2, "distances_Å": {"Ru–C": 1.868}, "bond_order": 1.11, "relaxed_force_constant_N_per_m": 325, "ligand's_intrinsic_charge_e": -0.11}], "angles_degrees": {"C–Ru–C": [91], "C–Ru–Cp": [130]}, "centre's_charge_e": {"intrinsic": 0.53, "Bader": 0.66}, "centre's_intrinsic_spin_population": 0.71, "dipole_moment_D": 3.28, "highest_filled_level_eV": -5.73, "orbital_gap_eV": 3.01, "zero_point_energy_kJ_per_mol": 266.5, "entropy_at_298_K_J_per_mol_K": 405, "strongest_harmonic_infrared_bands_[cm⁻¹,km/mol]": [[534, 51], [561, 33], [821, 57], [2054, 1095], [2112, 932]], "atoms_Å": "Ru 0.000 0.000 0.000; C 1.070 -0.689 1.898; C -0.329 -0.823 2.074; C -0.803 -1.778 1.120; C 0.298 -2.203 0.345; C 1.460 -1.513 0.815; H 1.719 -0.037 2.462; H -0.925 -0.329 2.824; H -1.821 -2.116 1.014; H 0.270 -2.922 -0.457; H 2.464 -1.635 0.439; C 0.510 0.172 -1.789; O 0.810 0.211 -2.893; C -1.561 0.971 -0.332; O -2.553 1.508 -0.528"}}, {"species": "I", "name": "iodine atom", "formula": "I", "smiles": "[I]", "spin": "doublet", "⟨S²⟩_in_ωB97M-V": 0.753}], "run_times": ["search over shapes, conformers and spins, with the learned potential OrbMol-v2, 2 runs (15 to 16 atoms): 68 to 110 s each on 4 vCPUs (AMD EPYC, Intel Xeon).", "PBE0-D3(BJ) relaxations and vibrations, in the DFT code, 2 runs (15 to 16 atoms): 591 to 1,531 s each on 8 vCPUs (AMD EPYC).", "single points in four functionals, with PBE0's charges and bond orders, in the DFT code, 2 runs (15 to 16 atoms): 165 to 352 s each on 8 vCPUs (AMD EPYC).", "PBE0-D3(BJ) relaxations and vibrations, in the DFT code (1 atoms): 6 s on 4 vCPUs (AMD EPYC).", "single points in four functionals, with PBE0's charges and bond orders, in the DFT code (1 atoms): 7 s on 4 vCPUs (AMD EPYC).", "PBE0 single points without and with spin–orbit coupling, in the DFT code, 2 runs (15 to 16 atoms): 33 to 89 s each on 8 vCPUs (AMD EPYC).", "CCSD(T) in a triple-zeta basis, and MP2 in a quadruple-zeta one, in the DFT code, 2 runs (15 to 16 atoms): 26 to 57 s each on one H200.", "PBE0 single points without and with spin–orbit coupling, in the DFT code (1 atoms): 4 s on 4 vCPUs (AMD EPYC).", "CCSD(T) in a triple-zeta basis, and MP2 in a quadruple-zeta one, in the DFT code (1 atoms): 5 s on 4 vCPUs (AMD EPYC).", "PBE0-D3(BJ) single points of the two unrelaxed fragments, in the DFT code (15 atoms): 11 s on 8 vCPUs (AMD EPYC)."]}